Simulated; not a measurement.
{"material": "amorphous SiO₂/largely crystalline HfO₂ with an oxide layer of 75% Ge and 25% Dy", "family": "dipole layers between amorphous silica and largely crystalline hafnia", "design": {"dopant": "Dy", "codopant": "Ge", "share": 75}, "added_cations_1e14_per_cm2": {"Dy": 1.81, "Ge": 5.44}, "method": "Learned potentials made this structure. NEP89 quenched the two films, and PET-MAD relaxed them, and then, with every mass set to 25 u, melted the middle of the stack at 5000 K, held it at 3200 K for 4.5 ps, cooled it to 1400 K in 9 ps and then to 100 K, and relaxed it. r²SCAN in our DFT code at 500 eV (PAW, Γ point, dipole correction) then relaxed it for up to 12 steps, towards 0.12 eV/Å. Atoms tagged 0 stayed where the potentials put them, and those tagged 2 moved as one body. The undoped stacks' and crystalline oxides' values were calculated beforehand in our DFT code, with the same PAW files. A threshold shift is the vacuum step of a blank, which is the same stack with a layer of HfO₂, less this stack's. The learned potential is poor for open 4f shells, so it melted Y in place of Dy, and only the DFT relaxation tells the two apart. There Dy is trivalent, with its 4f electrons held in the core, so their levels are left out of the gap.", "check_against_measurements": "This method missed its check: for six elements, differences between mean shifts were 0.32 V off, where 0.25 was allowed and predicting no change gives 0.44. That supports a large change's direction, and not its size. The other quantities are unchecked. Measured with Dy alone, in other stacks: about −0.25 V from a 1 nm cap, of which an unknown share reached the interface (Van Elshocht et al., Journal of Vacuum Science and Technology B 27, 209, 2009). No measured shift was compared for Ge.", "limits": "There is no silicon channel, gate metal or fixed charge, and the layer was put at the interface by hand. The potentials have no explicit long-range electrostatics. PET-MAD's energies favour large dipoles more than r²SCAN's do, so it probably exaggerates differences between layers. The slab's free faces can set its gap. The melt's height is fixed by an assumed volume for each oxide, which the added thickness mostly repeats.", "note": "This is one small glass. Its step scatters from glass to glass by 0.6 to 1.2 V, depending on the layer, so only the mean of many is a prediction. A state's shares are as our DFT code divides it among the atoms, and another division would give other shares.", "caution": "Some of these results are doubtful; see the notes after them.", "zero_of_the_shifts": "The blank only adds HfO₂ to HfO₂, which should shift nothing, yet its vacuum step lies 0.26 ± 0.05 V from that of the stack with no layer, for an unknown cause. So the zero of these shifts is unsure by about that much, and those from the blank were mostly more negative than the measured ones. This layer's mean shift is negative from the blank and positive from the stack with no layer, so the calculation doesn't show which way it moves a threshold.", "threshold_shift_of_all_cells_V": {"mean": -0.14, "standard_error": 0.072, "cells": 127, "mean_from_the_stack_with_no_layer": 0.128}, "r2SCAN": {"vacuum_step_hafnia_less_silica_eV": 0.273, "slab_gap_eV": 3.151, "highest_filled_state_shares": {"O": 0.95, "Si": 0.0, "Hf": 0.05, "Ge": 0.0, "Dy": 0.0}, "lowest_empty_state_shares": {"O": 0.59, "Si": 0.13, "Hf": 0.01, "Ge": 0.26, "Dy": 0.01}, "threshold_shift_V": -1.549, "largest_force_left_eV_per_angstrom": 0.079, "dopants": {"Dy": {"effective_coordination_number": 4.78, "oxygen_bond_angstrom": 2.242, "share_of_its_oxygens_on_Si": 0.2, "share_of_its_oxygens_on_Hf": 0.9}, "Ge": {"effective_coordination_number": 3.95, "oxygen_bond_angstrom": 1.76, "share_of_its_oxygens_on_Si": 0.26, "share_of_its_oxygens_on_Hf": 0.74}}, "Si_O_Si_bridges": 44, "oxygens_on_one_Si": 8, "O_O_bonds": 0}, "structure_from_the_learned_potentials": {"cell_angstrom": [10.5, 10.5, 29.0], "elements": "O O O O O O Si O Si Si Si O O O O O Si Si Si O O O O O O Si Si Si O O O Si O O O O Si O O O O Si O O O O Si Si O O Si Si O O Si O O O O O Si Si Si Si O O O Si O O O Si O O Hf O O Hf Hf Hf O O O Hf O O O O Hf O O O Hf O O Hf O O O O Hf O Hf O O Hf O O O O O O Hf Hf Hf O Hf Hf O O O Hf Hf O Hf O O O Hf O Hf O O O O O O O O Hf Hf O O Hf O O O Ge Ge O Ge O O O Dy O O O Ge Ge Dy O O O O O Ge", "tags": "01000110010010111010110110011101111010000110111101110000110000011010101022221112112112212212212122211122122221112211111112221112121121212122221111111111111111111111111", "positions_angstrom": [[2.609, 7.785, 8.203], [1.637, 4.583, 10.16], [5.663, 5.964, 8.42], [4.306, 8.141, 6.254], [8.296, 1.01, 6.091], [5.387, 10.296, 12.878], [7.812, 3.02, 11.236], [8.242, 5.737, 7.415], [5.286, 4.387, 8.353], [4.875, 6.773, 12.489], [10.488, 8.053, 6.368], [6.395, 3.799, 7.344], [10.011, 0.115, 10.895], [2.153, 3.563, 5.634], [5.13, 3.748, 9.799], [1.517, 9.582, 9.603], [0.882, 5.793, 10.931], [8.825, 5.439, 5.928], [1.301, 8.101, 9.006], [3.838, 4.085, 7.691], [6.322, 2.891, 11.899], [9.864, 5.596, 10.55], [0.274, 1.742, 5.924], [4.844, 5.232, 11.951], [3.415, 7.203, 12.991], [6.728, 1.001, 6.421], [0.624, 3.317, 6.169], [1.835, 7.355, 13.222], [7.751, 6.917, 9.708], [8.163, 1.772, 10.234], [6.477, 1.127, 8.049], [5.689, 0.238, 9.197], [5.314, 7.94, 11.439], [6.537, 10.016, 10.393], [4.537, 1.035, 9.98], [6.797, 8.0, 7.438], [1.165, 3.348, 9.204], [1.538, 8.068, 5.85], [9.853, 0.628, 8.119], [2.889, 5.972, 6.179], [6.051, 10.086, 5.997], [7.507, 7.306, 13.412], [10.485, 2.531, 9.921], [4.785, 4.361, 5.274], [5.951, 6.84, 13.7], [2.404, 2.295, 9.268], [3.213, 1.712, 10.521], [9.61, 1.191, 9.694], [9.567, 6.902, 5.63], [7.679, 4.402, 10.381], [6.16, 9.315, 11.829], [8.31, 5.838, 10.772], [9.976, 4.324, 5.599], [4.895, 9.647, 8.319], [7.15, 6.618, 8.232], [6.222, 2.207, 5.437], [1.652, 7.232, 14.848], [1.332, 7.2, 10.319], [7.487, 4.775, 5.165], [0.604, 3.731, 7.723], [3.409, 4.463, 6.157], [5.507, 8.925, 7.0], [6.265, 3.812, 5.724], [5.018, 3.72, 11.401], [3.675, 2.794, 11.677], [0.049, 7.833, 8.02], [8.861, 3.324, 12.453], [2.859, 7.511, 6.619], [8.07, 6.262, 12.298], [9.984, 9.557, 6.019], [1.322, 8.837, 12.616], [9.77, 0.587, 6.512], [8.8, 3.612, 21.821], [1.807, 8.863, 21.828], [7.05, 10.276, 22.306], [3.55, 1.217, 23.835], [0.039, 2.248, 20.178], [7.918, 8.148, 16.623], [1.604, 3.248, 19.661], [5.302, 2.364, 23.409], [0.587, 7.795, 19.252], [6.774, 8.839, 18.153], [3.556, 8.908, 23.786], [6.214, 0.683, 14.7], [2.158, 10.318, 17.776], [1.803, 6.141, 22.018], [7.053, 6.467, 23.83], [7.314, 6.079, 17.322], [7.052, 5.026, 22.304], [1.803, 3.613, 21.823], [7.04, 4.677, 20.126], [5.305, 3.61, 21.822], [3.551, 10.276, 22.309], [8.554, 7.11, 19.527], [8.802, 8.861, 21.824], [8.951, 9.15, 19.512], [0.054, 6.467, 23.832], [5.301, 0.889, 22.02], [7.052, 1.218, 23.83], [7.376, 4.092, 15.056], [8.694, 4.672, 16.597], [1.038, 3.253, 17.758], [8.801, 2.364, 23.406], [3.553, 3.658, 23.78], [3.453, 7.949, 18.982], [1.804, 7.612, 23.41], [1.802, 0.89, 22.02], [0.052, 1.218, 23.833], [3.554, 6.465, 23.831], [8.627, 3.576, 18.126], [7.027, 9.917, 20.245], [0.413, 5.038, 19.878], [0.052, 10.278, 22.308], [3.552, 5.026, 22.304], [6.87, 0.503, 17.88], [4.89, 0.049, 18.164], [5.046, 3.231, 19.753], [4.002, 6.058, 18.504], [3.366, 2.284, 19.623], [6.298, 1.817, 16.465], [4.931, 2.25, 14.236], [5.303, 7.613, 23.406], [1.802, 2.364, 23.408], [0.051, 8.909, 23.784], [5.224, 8.978, 19.65], [4.173, 10.389, 15.456], [3.604, 10.078, 20.298], [8.802, 0.888, 22.018], [1.907, 9.324, 19.503], [5.3, 8.861, 21.821], [1.421, 2.895, 15.882], [7.137, 9.874, 15.925], [5.303, 6.138, 22.016], [7.959, 1.396, 14.102], [7.05, 8.909, 23.78], [3.494, 4.91, 20.087], [7.052, 3.66, 23.782], [2.428, 4.467, 15.173], [0.049, 3.66, 23.779], [0.052, 5.028, 22.305], [8.803, 7.613, 23.409], [8.803, 6.14, 22.018], [0.116, 10.056, 20.212], [8.646, 2.505, 19.771], [3.337, 2.209, 16.61], [9.878, 3.465, 15.238], [8.679, 0.726, 18.747], [3.579, 0.485, 17.027], [1.089, 9.948, 11.249], [4.179, 6.124, 16.353], [0.424, 6.228, 18.594], [5.088, 4.305, 18.057], [2.015, 6.012, 17.641], [8.305, 7.282, 14.789], [3.312, 0.949, 13.683], [6.576, 2.01, 19.399], [5.656, 6.9, 19.397], [9.38, 8.905, 17.53], [2.498, 6.069, 15.885], [8.506, 3.016, 14.158], [5.073, 3.631, 15.91], [7.47, 8.77, 12.662], [1.513, 1.453, 14.589], [1.121, 6.06, 12.516], [10.014, 6.034, 17.116], [2.329, 0.709, 11.524], [7.219, 6.112, 19.132]]}, "structure_after_r2SCAN": {"cell_angstrom": [10.5, 10.5, 29.0], "elements": "O O O O O O Si O Si Si Si O O O O O Si Si Si O O O O O O Si Si Si O O O Si O O O O Si O O O O Si O O O O Si Si O O Si Si O O Si O O O O O Si Si Si Si O O O Si O O O Si O O Hf O O Hf Hf Hf O O O Hf O O O O Hf O O O Hf O O Hf O O O O Hf O Hf O O Hf O O O O O O Hf Hf Hf O Hf Hf O O O Hf Hf O Hf O O O Hf O Hf O O O O O O O O Hf Hf O O Hf O O O Ge Ge O Ge O O O Dy O O O Ge Ge Dy O O O O O Ge", "tags": "01000110010010111010110110011101111010000110111101110000110000011010101022221112112112212212212122211122122221112211111112221112121121212122221111111111111111111111111", "positions_angstrom": [[2.609, 7.785, 8.203], [1.617, 4.555, 10.168], [5.663, 5.964, 8.42], [4.306, 8.141, 6.254], [8.296, 1.01, 6.091], [5.347, 10.282, 12.772], [7.783, 3.043, 11.124], [8.242, 5.737, 7.415], [5.286, 4.387, 8.353], [4.794, 6.786, 12.424], [10.488, 8.053, 6.368], [6.395, 3.799, 7.344], [9.966, 0.132, 10.878], [2.153, 3.563, 5.634], [5.103, 3.744, 9.782], [1.462, 9.577, 9.584], [0.851, 5.778, 10.91], [8.825, 5.439, 5.928], [1.299, 8.091, 9.008], [3.838, 4.085, 7.691], [6.315, 2.922, 11.825], [9.846, 5.609, 10.473], [0.274, 1.742, 5.924], [4.764, 5.23, 11.914], [3.326, 7.212, 12.892], [6.728, 1.001, 6.421], [0.624, 3.317, 6.169], [1.752, 7.378, 13.162], [7.749, 6.95, 9.692], [8.122, 1.779, 10.143], [6.477, 1.127, 8.049], [5.69, 0.238, 9.19], [5.249, 7.932, 11.353], [6.553, 10.0, 10.349], [4.538, 1.041, 9.957], [6.797, 8.0, 7.438], [1.151, 3.331, 9.204], [1.538, 8.068, 5.85], [9.853, 0.628, 8.119], [2.889, 5.972, 6.179], [6.051, 10.086, 5.997], [7.445, 7.252, 13.331], [10.466, 2.524, 9.914], [4.785, 4.361, 5.274], [5.874, 6.853, 13.628], [2.384, 2.27, 9.219], [3.198, 1.7, 10.476], [9.582, 1.195, 9.676], [9.567, 6.902, 5.63], [7.663, 4.404, 10.231], [6.126, 9.282, 11.763], [8.291, 5.818, 10.711], [9.976, 4.324, 5.599], [4.895, 9.647, 8.319], [7.15, 6.618, 8.232], [6.222, 2.207, 5.437], [1.561, 7.306, 14.774], [1.354, 7.166, 10.294], [7.487, 4.775, 5.165], [0.604, 3.731, 7.723], [3.409, 4.463, 6.157], [5.507, 8.925, 7.0], [6.265, 3.812, 5.724], [4.977, 3.72, 11.386], [3.631, 2.792, 11.623], [0.049, 7.833, 8.02], [8.854, 3.36, 12.303], [2.859, 7.511, 6.619], [7.99, 6.176, 12.236], [9.984, 9.557, 6.019], [1.229, 8.842, 12.555], [9.77, 0.587, 6.512], [8.708, 3.685, 21.585], [1.716, 8.936, 21.592], [6.959, 10.35, 22.07], [3.459, 1.29, 23.599], [-0.032, 2.307, 19.957], [7.909, 8.211, 16.473], [1.532, 3.307, 19.449], [5.21, 2.437, 23.173], [0.503, 7.833, 19.102], [6.713, 8.893, 17.938], [3.464, 8.981, 23.55], [6.17, 0.719, 14.563], [2.075, 10.368, 17.549], [1.712, 6.214, 21.782], [6.962, 6.54, 23.594], [7.195, 6.118, 17.092], [6.96, 5.099, 22.069], [1.711, 3.686, 21.588], [6.971, 4.746, 19.901], [5.214, 3.683, 21.586], [3.46, 10.349, 22.074], [8.481, 7.168, 19.238], [8.71, 8.934, 21.588], [8.887, 9.238, 19.322], [-0.038, 6.54, 23.597], [5.209, 0.962, 21.785], [6.961, 1.291, 23.595], [7.282, 4.136, 14.842], [8.615, 4.771, 16.377], [0.972, 3.295, 17.548], [8.71, 2.437, 23.17], [3.462, 3.732, 23.544], [3.38, 8.005, 18.736], [1.713, 7.685, 23.174], [1.711, 0.964, 21.784], [-0.04, 1.292, 23.597], [3.463, 6.538, 23.595], [8.571, 3.674, 17.901], [6.924, 10.011, 19.995], [0.273, 5.072, 19.687], [-0.039, 10.351, 22.073], [3.461, 5.099, 22.068], [6.815, 0.562, 17.721], [4.826, 0.105, 17.965], [4.961, 3.272, 19.544], [3.912, 6.1, 18.295], [3.288, 2.328, 19.353], [6.227, 1.867, 16.295], [4.9, 2.309, 14.047], [5.212, 7.686, 23.17], [1.711, 2.437, 23.172], [-0.04, 8.982, 23.548], [5.131, 9.023, 19.43], [4.146, 10.415, 15.302], [3.513, 10.127, 20.059], [8.711, 0.961, 21.782], [1.824, 9.363, 19.287], [5.209, 8.934, 21.586], [1.294, 2.906, 15.678], [7.154, 9.928, 15.735], [5.212, 6.211, 21.78], [7.898, 1.434, 13.907], [6.958, 8.983, 23.545], [3.398, 4.951, 19.861], [6.961, 3.734, 23.546], [2.198, 4.52, 14.962], [-0.042, 3.733, 23.544], [-0.039, 5.101, 22.07], [8.712, 7.686, 23.173], [8.712, 6.213, 21.783], [0.046, 10.134, 19.981], [8.588, 2.608, 19.566], [3.265, 2.24, 16.336], [9.786, 3.503, 15.069], [8.621, 0.805, 18.554], [3.512, 0.542, 16.854], [1.04, 9.97, 11.224], [4.039, 6.094, 16.15], [0.286, 6.284, 18.429], [5.027, 4.358, 17.867], [1.898, 6.024, 17.512], [8.274, 7.215, 14.682], [3.262, 1.003, 13.611], [6.516, 2.091, 19.184], [5.572, 6.95, 19.179], [9.363, 9.002, 17.352], [2.338, 6.064, 15.762], [8.43, 3.054, 13.995], [5.036, 3.684, 15.735], [7.434, 8.706, 12.565], [1.394, 1.481, 14.36], [1.032, 6.066, 12.489], [9.923, 6.134, 16.91], [2.319, 0.688, 11.457], [7.13, 6.166, 18.893]]}, "notes_on_the_results": {"known_limit": "Where our DFT code holds a lanthanide's 4f shell in the core, it uses pslibrary's PAW files with an added f projector. That projector was set by agreement with VASP, so a repeat in VASP isn't wholly independent. "}, "run_times": ["melt and quench of 2 cells with the learned potential PET-MAD, 64 runs (167 atoms): 2,056 to 4,812 s each on 4 vCPUs (AMD EPYC, Intel Xeon).", "r²SCAN relaxation in our DFT code, 127 runs (167 atoms): 103 to 2,742 s each on 16 vCPUs (AMD EPYC, Intel Xeon).", "HSE06 single point in our DFT code, 4 runs (167 atoms): 572 to 2,752 s each on 16 vCPUs (AMD EPYC, Intel Xeon)."]}